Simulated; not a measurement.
{"material": "I4/mmm In(001) on F-43m AlP(110)", "family": "metals on semiconductors and insulators", "design": {"substrate": "AlP", "film": "In", "fit": 1}, "method": "One abrupt interface between two stoichiometric slabs in vacuum, at 0 K, with the film strained to the substrate. Indices are on the axes of each space group's standard setting. Each crystal was relaxed beforehand in r²SCAN+rVV10 in VASP. The learned potential PET-MAD ranked its faces and endings, and with D3 chose the arrangement, and but for magnetic metals and some other magnets set the film's thinning and inner displacements and each slab's far face, which DFT holds as they are. r²SCAN+rVV10 in our DFT code (PAW, 480 eV, dipole correction) relaxed up to 6 Å on each side of the interface, and the same atoms of each slab alone, for up to three pairs of endings. The values are those of the pair with the highest work of separation less the cost of its two cuts, which is the potential's less what the bare slabs gain in DFT. Band edges are those of the unstrained bulk crystals in HSE06, plus any spin–orbit shift from r²SCAN in VASP, lined up by the atoms' potentials in each slab's middle, and followed to the interface along any field there.", "check_against_measurements": {"summary": "The barriers were compared with published measurements on 249 pairs, whatever face was measured and with a pair's two barriers related by its measured gap, and were 0.45 eV off for electrons and 0.53 for holes (root mean square), with the largest misses on wide gaps. Their differences between two substrates under one metal beat predicting none, though for electrons only narrowly without the gaps of over 5 eV, but those between two metals on one substrate didn't: they were 0.44 eV off against 0.38, though 70% of those measured at 0.2 eV or more had the right sign. The works were compared with those of 62 pairs, mostly from liquid drops on ceramics or glass and then raised by 28% (the median by which the solid metals' calculated surface energies exceed their liquids' measured surface tensions), and were 0.76 J/m² too high on average, most of all on nitrides, SiC and diamond, and their differences were worse than predicting none (1.04 against 0.54 J/m²). The dipole is unchecked. Where two metals' barriers were calculated to differ by 0.65 eV or more, the measured difference was typically a third of that, so a ranking of metals is the calculation's, and may not hold in real contacts. The 25 electron barriers that were calculated at 0.6 eV or less, with 1.5 eV or more for holes, were 0.5 eV too low on average. About a fifth of the library was added after this comparison: most of its magnets, ordered alloys and semimetals, every crystal of over 24 atoms, and those with Pr, Nd or a noble gas. Eleven electron barriers with those metals, seven of them Cr's, were then 0.77 eV off, or 0.43 without Cr on BN, which was 2.2 eV too low. Three more were stopped unfinished.", "properties": {"electron barrier": {"bar": "missed, with an error in a change of substrate of 0.63 eV, against a bar of 0.40 and 1.31 for predicting no change", "least_change_taken_as_resolved": "0.65 eV"}, "hole barrier": {"bar": "missed, with an error in a change of substrate of 0.80 eV, against a bar of 0.40 and 1.71 for predicting no change", "least_change_taken_as_resolved": "0.8 eV"}}, "failed": {"a barrier's change between two metals on one substrate": "an error of 0.44 eV, against a bar of 0.40 and 0.38 for predicting no change", "work of separation": "an error in a change of 1.04 J/m², against a bar of 0.45 and 0.54 for predicting no change"}}, "warnings": ["Nothing tests how far the two crystals would react in time, or whether this interface could be grown. Other faces, endings or oxygen contents can give very different values."], "caution": "Some of these results are doubtful; see the notes after them.", "substrate": {"formula": "AlP", "space_group": "F-43m", "face": "(110)", "cells_in_the_ending": 1, "outer_planes_before_relaxing": "AlP, AlP at 1.9 Å", "on_the_relaxed_bare_face": "each element's outermost atom lies at a depth of 0.0 Å for P and 0.6 Å for Al", "hse06_gap_eV": 2.27, "r2scan_rvv10_gap_without_spin_orbit_coupling_eV": 1.86, "spin_orbit_coupling_included": false, "bare_ionisation_energy_eV": 6.28, "bare_electron_affinity_eV": 4.02}, "film": {"formula": "In", "space_group": "I4/mmm", "face": "(001)", "cells_in_the_ending": 1, "outer_planes_before_relaxing": "In, In at 2.4 Å", "note": "The lattice lengths are the unstrained crystal's, and the bare levels the strained film's.", "bare_work_function_eV": 3.98}, "fit": "6 cells of In(001) on 3 of AlP(110), with [100] along [1-1-2], in 63.3 Å² and 90 atoms; the film is strained by +1.2% and −4.6% in the plane and +3.9% along its normal", "values": {"electron_barrier_eV": 0.82, "hole_barrier_eV": 1.45, "work_of_separation_J_per_m2": 0.86, "shortest_distance_across_A": 2.62, "interface_dipole_eV": -0.85}, "standard_errors": {}, "definitions": {"electron_barrier_eV": "The substrate's conduction edge less the Fermi level.", "hole_barrier_eV": "The Fermi level less the substrate's valence edge.", "work_of_separation_J_per_m2": "The energy to part the interface into two relaxed slabs, with the film still strained.", "shortest_distance_across_A": "The shortest distance between an atom of the substrate and one of the film.", "interface_dipole_eV": "How far joining raises the film's levels against the substrate's, from where a common vacuum level puts them."}, "search": ["the learned potential PET-MAD, with D3's dispersion, relaxed 32 placings, and has a work of separation of 0.87 J/m² for this one", "AlP ends, before relaxing and in one cell of its face, in AlP, AlP at 1.9 Å"], "other_endings": [], "bonding": "shortest distance across 2.62 Å (In–P, the film's atom first); contacts within 1.17 times their covalent radii and 0.7 Å of both atoms' shortest: In–P 4.7 per nm² at 2.62–2.63 Å, In–Al 4.7 per nm² at 2.77–2.78 Å", "structure": {"cell_A": [[3.863, 5.464, 0.0], [-7.727, 5.464, 0.0], [0.0, 0.0, 43.2]], "symbols": "Al P Al P Al P Al P Al P Al P Al P Al P Al P Al P Al P Al P Al P Al P Al P Al P Al P Al P Al P Al P Al P Al P Al P Al P Al P Al P Al P Al P Al P Al P In In In In In In In In In In In In In In In In In In In In In In In In In In In In In In", "substrate_atoms": 60, "positions_from_the_learned_potential_A": [[-1.94, 7.79, 7.37], [-3.87, 6.69, 6.77], [-3.86, 5.47, 8.79], [-1.93, 9.56, 8.88], [-1.93, 8.18, 10.82], [-3.86, 6.81, 10.78], [-3.86, 5.46, 12.73], [-5.8, 4.1, 12.73], [-1.93, 8.2, 14.66], [-3.86, 6.83, 14.66], [-3.86, 5.46, 16.59], [-5.8, 4.1, 16.59], [-1.93, 8.2, 18.52], [-3.86, 6.83, 18.52], [-3.87, 5.46, 20.44], [-1.94, 9.56, 20.45], [-1.94, 8.16, 22.34], [-3.87, 6.82, 22.4], [-3.88, 5.37, 24.25], [-1.96, 9.53, 24.23], [-5.8, 7.79, 7.37], [-0.0, 1.22, 6.77], [-0.0, 0.0, 8.79], [1.93, 4.1, 8.88], [-5.79, 8.18, 10.82], [0.0, 1.34, 10.78], [0.0, 0.0, 12.73], [1.93, 4.1, 12.73], [1.93, 2.73, 14.66], [0.0, 1.37, 14.66], [0.0, 0.0, 16.59], [1.93, 4.1, 16.59], [1.93, 2.73, 18.52], [-0.0, 1.37, 18.52], [-7.72, 5.47, 20.43], [1.94, 4.1, 20.46], [-5.78, 8.2, 22.39], [0.01, 1.4, 22.34], [-3.86, 10.92, 24.2], [1.94, 4.12, 24.3], [-1.94, 2.33, 7.37], [-0.0, 6.69, 6.77], [-0.0, 5.47, 8.79], [-1.93, 4.1, 8.88], [-1.93, 2.72, 10.82], [0.0, 6.81, 10.78], [-0.0, 5.46, 12.73], [-1.93, 4.1, 12.73], [-1.93, 2.73, 14.66], [0.0, 6.83, 14.66], [-0.0, 5.46, 16.59], [-1.93, 4.1, 16.59], [-1.93, 2.73, 18.52], [0.0, 6.83, 18.52], [0.0, 5.45, 20.44], [-1.94, 4.1, 20.45], [-1.94, 2.72, 22.36], [-0.0, 6.83, 22.37], [-0.01, 5.42, 24.25], [-1.93, 4.07, 24.29], [-6.55, 6.78, 36.43], [-4.29, 7.24, 34.01], [-6.54, 6.79, 31.6], [-4.24, 7.29, 29.52], [0.4, 1.1, 26.67], [-3.97, 4.96, 36.43], [-1.72, 5.41, 34.01], [-3.97, 4.96, 31.6], [-1.83, 5.28, 29.02], [-4.19, 6.11, 26.86], [-1.4, 3.14, 36.43], [0.86, 3.59, 34.01], [-1.39, 3.14, 31.6], [0.39, 3.07, 29.03], [-1.88, 3.11, 26.72], [-4.62, 9.52, 36.43], [-6.22, 4.5, 34.01], [-4.61, 9.52, 31.6], [-6.42, 4.8, 29.1], [2.47, 3.54, 26.8], [-2.04, 7.69, 36.43], [-3.65, 2.68, 34.01], [-2.04, 7.7, 31.6], [-3.92, 2.83, 29.17], [-2.23, 8.46, 26.58], [0.54, 5.87, 36.43], [-1.07, 0.86, 34.01], [0.54, 5.88, 31.6], [2.12, 5.77, 28.93], [-0.13, 6.41, 26.78]], "relaxed_positions_A": [[-1.94, 7.79, 7.37], [-3.87, 6.69, 6.77], [-3.86, 5.47, 8.79], [-1.93, 9.56, 8.88], [-1.93, 8.18, 10.82], [-3.86, 6.81, 10.78], [-3.86, 5.46, 12.73], [-5.8, 4.1, 12.73], [-1.93, 8.2, 14.66], [-3.86, 6.83, 14.66], [-3.86, 5.46, 16.59], [-5.8, 4.1, 16.59], [-1.93, 8.2, 18.52], [-3.86, 6.83, 18.52], [-3.87, 5.45, 20.46], [-1.93, 9.55, 20.45], [-1.94, 8.16, 22.36], [-3.87, 6.81, 22.41], [-3.87, 5.35, 24.28], [-1.96, 9.52, 24.26], [-5.8, 7.79, 7.37], [-0.0, 1.22, 6.77], [-0.0, 0.0, 8.79], [1.93, 4.1, 8.88], [-5.79, 8.18, 10.82], [0.0, 1.34, 10.78], [0.0, 0.0, 12.73], [1.93, 4.1, 12.73], [1.93, 2.73, 14.66], [0.0, 1.37, 14.66], [0.0, 0.0, 16.59], [1.93, 4.1, 16.59], [1.93, 2.73, 18.52], [0.0, 1.37, 18.52], [-7.72, 5.46, 20.45], [1.94, 4.1, 20.46], [-5.77, 8.2, 22.39], [0.02, 1.4, 22.35], [-3.84, 10.94, 24.23], [1.97, 4.12, 24.29], [-1.94, 2.33, 7.37], [-0.0, 6.69, 6.77], [-0.0, 5.47, 8.79], [-1.93, 4.1, 8.88], [-1.93, 2.72, 10.82], [0.0, 6.81, 10.78], [0.0, 5.46, 12.73], [-1.93, 4.1, 12.73], [-1.93, 2.73, 14.66], [0.0, 6.83, 14.66], [0.0, 5.46, 16.59], [-1.93, 4.1, 16.59], [-1.93, 2.73, 18.52], [0.0, 6.83, 18.52], [0.0, 5.46, 20.46], [-1.93, 4.1, 20.46], [-1.93, 2.72, 22.38], [0.0, 6.82, 22.41], [0.01, 5.41, 24.31], [-1.91, 4.06, 24.3], [-5.69, 6.07, 36.85], [-3.43, 6.53, 34.43], [-5.69, 6.08, 32.02], [-4.61, 7.53, 29.48], [0.38, 1.19, 26.72], [-3.11, 4.25, 36.85], [-0.86, 4.7, 34.43], [-3.11, 4.26, 32.02], [-2.05, 5.51, 29.26], [-4.17, 6.0, 26.96], [-0.54, 2.43, 36.85], [1.72, 2.88, 34.43], [-0.53, 2.43, 32.02], [0.24, 3.38, 29.06], [-2.01, 3.3, 26.81], [-3.76, 8.81, 36.85], [-5.37, 3.79, 34.43], [-3.75, 8.81, 32.02], [-6.54, 4.84, 29.19], [2.44, 3.72, 26.85], [-1.18, 6.98, 36.85], [-2.79, 1.97, 34.43], [-1.18, 6.99, 32.02], [-4.1, 2.91, 29.24], [-2.25, 8.48, 26.64], [1.4, 5.16, 36.85], [-0.21, 0.15, 34.43], [1.4, 5.17, 32.02], [2.17, 6.09, 29.15], [-0.08, 6.31, 26.92]], "largest_force_eV_per_A": 0.071}, "notes_on_the_results": {"known_limit": "Against measurements of liquid metals on crystals with a gap, this method's works of separation did worse than predicting no change. They are those of ideal, clean faces, and can be many times the measured ones, above all on diamond, SiC and nitrides. Our DFT code often warns that a k-mesh, which is shifted off Γ, lacks the crystal's symmetry. For 107 bulk crystals with that warning, the HSE06 gaps were within 0.1 eV of VASP's. Its effect on the slabs is untested. ", "warnings": ["The joined cell has rearranged, moving an atom of In in In by 2.0 Å, and another search could end elsewhere.", "The calculated cell of In differs in shape from its measured one by over 5%, so the fit and the strains may not be the real crystal's."]}, "run_times": ["structure search with the learned potential PET-MAD and D3 (90 atoms): 122 s on 16 vCPUs (AMD EPYC).", "r²SCAN+rVV10 potentials and edges of a bulk crystal in our DFT code (2 atoms): 12 s on 16 vCPUs (AMD EPYC).", "HSE06 band edges of a bulk crystal in our DFT code (2 atoms): 4 s on 16 vCPUs (AMD EPYC).", "r²SCAN+rVV10 relaxation of a slab in our DFT code, 3 runs (30 to 90 atoms): 50 to 182 s each on 16 vCPUs (Intel Xeon).", "r²SCAN+rVV10 single point of a slab in our DFT code, 3 runs (30 to 90 atoms): 60 to 219 s each on 16 vCPUs (Intel Xeon)."]}